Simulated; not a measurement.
{"formula": "BaSr2Mn2Si4O14", "space_group": "C2", "property": "surface energy and band edges", "of": {"face": "(2 0 -1)", "terminations": ["O, with SrO at 0.16 Å, O at 0.74 Å, Si at 1.17 Å, SiO at 1.34 Å, O at 1.50 Å, O at 1.62 Å and BaMn at 2.04 Å beneath it as cut", "O, with Mn at 1.85 Å beneath it as cut"]}, "method": {"name": "r²SCAN+U (U = 1.7 eV on Mn) on a slab", "program": "dft"}, "notes": ["The cut isn't flat, but goes round some atoms.", "The cut breaks 13.3 Sr–O (2.44 to 2.70 Å), 7.4 Mn–O (1.89 to 2.31 Å) and 4.4 Ba–O (2.67 to 3.02 Å) bonds per nm², besides 2.9 Ba–O (3.43 Å) contacts, for the two new faces together.", "The slab's two sides differ, so its energy and stress are their means, and any pair of numbers is in the order of the terminations.", "With a U, the d or f electrons at a face may have several states, and no other was sought.", "The slab is bare and stoichiometric. A learned potential (PET-OMat) chose its cut.", "The remaining notes are on the crystal's structure and ground state.", "In our tests on oxides, the gap in r²SCAN with a U missed measured ones by 0.5 eV on average, and was about as often too wide as too narrow.", "r²SCAN+U can choose the wrong magnetic order, or give one to a crystal that really has none."], "caution": "Some of these results are doubtful; see the notes after them.", "structure": {"cell": {"a": 14.665, "b": 7.789, "c": 5.165, "beta": 93.33}, "sites": [["Ba", "2a", 0, 0.0032, 0], ["Sr", "4c", 0.2039, 0.3246, 0.9814], ["Mn", "2a", 0, 0.53, 0], ["Mn", "2b", 0, 0.3366, 0.5], ["Si", "4c", 0.1309, 0.6532, 0.462], ["Si", "4c", 0.1742, 0.0303, 0.5141], ["O", "4c", 0.0599, 0.3533, 0.1929], ["O", "4c", 0.0621, 0.7055, 0.221], ["O", "4c", 0.0966, 0.146, 0.6347], ["O", "4c", 0.099, 0.5141, 0.6688], ["O", "4c", 0.1623, 0.8306, 0.6236], ["O", "4c", 0.184, 0.0348, 0.2088], ["O", "4c", 0.2272, 0.5886, 0.3301]], "relaxed_in": "r²SCAN+U (U = 1.7 eV on Mn)", "starting_structure": "a measured one from the Crystallography Open Database", "slab": {"atoms": 115, "thickness_A": 21.7, "surface_cell": {"a": 7.79, "b": 9.55, "gamma": 114.1}}}, "values": {"mean_surface_energy_J_per_m2": null, "ionisation_energy_eV": null, "electron_affinity_eV": null}, "ground_state": {"method": "r²SCAN+U", "program": "dft", "energy_above_hull_meV_per_atom": 0, "magnetic_order": "ferromagnetic", "kind_of_order_is_decided_in_this_method": false}, "notes_on_the_results": {"notes": ["As cut, the slab has an electric field inside, from a polar cut or from charge that passes between its sides, and it wasn't relaxed. Another termination of this face needn't have one. Such a field tilts a slab's levels, and makes its energy depend on its thickness. So its figures are unreliable, and none is given as a value.", "The remaining notes are on the crystal's structure and ground state.", "The magnetic order is undecided, since the lowest states are too close to rank with confidence."], "on_the_method": {"known_error": "None applies, since it gives no value."}}, "run_times": {"this_property": ["The learned potential PET-OMat, first guess at the structure, which DFT may not use (23 atoms): 11 s on 4 vCPUs (AMD EPYC).", "The learned potential PET-OMat, screening and relaxations of candidate slabs, 6 runs: from 85 s (at most 96 atoms, 1 face) to 10 min (at most 96 atoms, 12 faces) on 16 vCPUs, summing to 38 min.", "r²SCAN+U single point, 34 runs (spin-polarised): from 16 s (23 atoms, 48 k-points) to 17 min (115 atoms, 44 k-points, cell with vacuum) on 16 vCPUs (AMD EPYC), summing to 2.8 h.", "r²SCAN+U single point, 6 runs (spin-polarised, cell with vacuum): from 12 min (115 atoms, 44 k-points) to 62 min (138 atoms, 44 k-points) on 32 vCPUs, summing to 2.4 h.", "r²SCAN+U relaxation in a fixed cell, 13 runs (spin-polarised): from 43 s (23 atoms, 56 k-points, 6 steps) to 18 min (115 atoms, 21 k-points, cell with vacuum, 8 steps) on 16 vCPUs (AMD EPYC), summing to 86 min.", "HSE06 single point with band energies (23 atoms, 30 k-points, bands at 3 k-points, spin-polarised): 90 s on 16 vCPUs (AMD EPYC).", "r²SCAN+U single point with band energies (23 atoms, 30 k-points, bands at 1 k-point, spin-polarised): 35 s on 4 vCPUs (AMD EPYC).", "r²SCAN+U single point with band energies, 2 runs (138 atoms, spin-polarised, cell with vacuum): 10 min (9 k-points, bands at 14 k-points) and 14 min (12 k-points, bands at 22 k-points) on 16 vCPUs (AMD EPYC).", "HSE06 single point, 2 runs (spin-polarised, cell with vacuum): 2.1 h (92 atoms, 4 k-points) and 3.0 h (69 atoms, 8 k-points) on 32 vCPUs (AMD EPYC).", "HSE06 single point, unfinished (92 atoms, 8 k-points, spin-polarised, cell with vacuum): 10 h on 32 vCPUs (AMD EPYC).", "Together these used 643 vCPU-hours.", "These runs were for 9 cuts of its faces together."]}}